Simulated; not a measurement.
{"formula": "Mg14InGa", "space_group": "P4/mmm", "property": "optical response and colour of a metal", "method": {"name": "r²SCAN", "program": "dft", "known_error": "In our tests on 21 metals, its reflectance near 633 nm missed the measured one by 4 percentage points in the median, but by 19 to 28 in copper, TiN and AuAl₂, and in an earlier test by 38 in VN."}, "notes": ["The spectrum is that of independent particles, without local fields or spin–orbit coupling. The free electrons' damping isn't calculated, but taken as 0.1 eV. The transitions between bands are smeared by 0.1 eV, and their lifetimes, which would smooth peaks and dips, are left out.", "A reflectance is a flat surface's at normal incidence, and the colour is that of its mirror reflection in daylight. They and ε are means over polarisations. The film is free-standing and has that mean ε, and the sunlight is AM1.5G. The sphere is far smaller than the wavelength, and a value for a range is a mean over photon energy.", "The lowest plasmon is taken as the first energy at which ε₁ rises through zero with an ε₂ under 2, or under 5 if that zero is sharp. The strongest peak of energy loss can lie far higher. Over 8 eV ε₁ often grazes zero, so the plasmon can be many eV wide, and another zero could have counted. Its energy hasn't been tested against measurement."], "values": {"unscreened_plasma_energy_of_free_electrons_eV": 7.36, "polarisation_of_plasmon_and_onset": "none, as they are those of the mean ε", "lowest_plasmon_eV": 11.32, "interband_onset_eV": null, "reflectance_percent": {"450 nm": 88, "550 nm": 88, "633 nm": 88, "650 nm": 88}, "permittivity_at_633_nm": {"ε1": -31, "ε2": 13}, "interband_ε2": {"0.5 eV": 101, "0.75 eV": 86, "1 eV": 59, "1.25 eV": 43, "1.5 eV": 24, "2 eV": 11, "3 eV": 3.6, "5 eV": 0.73}, "plasmonic_quality_−ε1/ε2_at_633_nm": 2.4, "colour_CIELAB": {"L*": 95, "a*": 0, "b*": 0, "C*": 0}, "sunlight_absorbed_by_an_opaque_piece_percent": 12, "daylight_through_a_10_nm_film_percent": 21, "width_of_hyperbolic_range_eV": 0.0, "absorption_of_a_small_sphere_in_water_um2_per_um3": {"400 to 700 nm": 5.7, "700 to 1350 nm": 1.3}, "mean_interband_ε2_from_800_to_2500_nm": 62}, "structure": {"cell": {"a": 6.288, "c": 8.883}, "sites": [["Mg", "1a", 0, 0, 0], ["Mg", "1c", 0.5, 0.5, 0], ["Mg", "2e", 0, 0.5, 0.5], ["Mg", "2f", 0, 0.5, 0], ["Mg", "8r", 0.2534, 0.2534, 0.2582], ["In", "1b", 0, 0, 0.5], ["Ga", "1d", 0.5, 0.5, 0.5]], "relaxed_in": "r²SCAN", "starting_structure": "a calculated one from the Alexandria database"}, "ground_state": {"method": "r²SCAN", "program": "dft", "energy_above_hull_meV_per_atom": 26, "magnetic_order": "none"}, "notes_on_the_results": {"notes": ["The free electrons' plasma energy is 7.36 eV (7.3 across c and 7.5 along c). With the transitions between bands, the lowest plasmon lies at 11.32 eV, where the mean ε₁ rises through zero and ε₂, with the free electrons' part, is 0.07.", "The mean ε₂ of the transitions between bands is already over 1 at 0.3 eV, the lowest energy that is looked at, so no onset is given. But it falls under 1 higher up. Counting only energies below 5 eV, it stays there longest from 4.45 eV, and that stretch lasts up to 19 eV, as far as is looked. A clear window, in which it stays under 1 just above the plasmon, is looked for only where the plasmon lies under 5 eV.", "The absorption of a small sphere of it in water has no strong, clear peak between 0.5 and 5 eV, but rises to 279 μm² per μm³ by 5 eV. The sphere's plasmon needs ε₁ near −3.5 and a small ε₂."]}, "run_times": {"this_property": ["r²SCAN single point with independent-particle optics (16 atoms, 245 k-points, 184 bands, k·p interpolation between the k-points): 4.2 min on 4 vCPUs (Intel Xeon)."]}}